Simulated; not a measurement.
{"formula": "Zn2Ga3Al7", "space_group": "P2/m", "property": "plasma frequency and Fermi velocity", "method": {"name": "r²SCAN", "program": "The DFT code and BoltzTraP2 26.3.1", "known_error": "In our tests on 28 metals, its plasma frequencies missed the measured ones by 13% in the median and were mostly too high, most of all in the magnets Fe and FeSn, at 1.7 and 2.6 times the measured."}, "notes": ["The sums over the Fermi surface are at 300 K, without spin–orbit coupling. The plasma frequency is Drude's, unscreened. All electrons are taken to have one mean free path λ, which isn't calculated. Correlations that make electrons heavier are left out."], "caution": "Some of these results are doubtful; see the notes after them.", "values": {"plasma_frequency_eV": 8.2, "rms_fermi_velocity_1e5_m_per_s": 11.2, "resistivity_times_mean_free_path_1e-16_ohm_m2": 8.77, "lowest_plasma_frequency_eV": 7.59, "highest_plasma_frequency_eV": 8.54, "resistivity_times_mean_free_path_along_best_axis_1e-16_ohm_m2": 8.14, "resistivity_times_mean_free_path_along_worst_axis_1e-16_ohm_m2": 10.1}, "structure": {"cell": {"a": 4.998, "b": 2.872, "c": 13.883, "beta": 89.1}, "sites": [["Zn", "2m", 0.3441, 0, 0.6706], ["Ga", "1a", 0, 0, 0], ["Ga", "2n", 0.1412, 0.5, 0.32], ["Al", "1e", 0.5, 0.5, 0], ["Al", "2m", 0.2532, 0, 0.4749], ["Al", "2m", 0.331, 0, 0.1626], ["Al", "2n", 0.1811, 0.5, 0.8345]], "relaxed_in": "r²SCAN", "starting_structure": "a calculated one from the Alexandria database"}, "ground_state": {"method": "r²SCAN", "program": "dft", "energy_above_hull_meV_per_atom": 114, "magnetic_order": "none"}, "notes_on_the_results": {"notes": ["The plasma frequency is 8.54 eV at 10° from the normal to the bc plane, 8.45 along b and 7.59 at 10° from c, with a root mean square of 8.20. On their own k-mesh, these sums have 0.34 states per eV and atom at the Fermi level.", "The resistivity times λ is 8.14 × 10⁻¹⁶ Ω m² at 9° from the normal to the bc plane, 8.35 along b and 10.1 at 9° from c, with a harmonic mean of 8.77.", "A check of the slopes at some points suggests that the interpolation makes the plasma frequency about 3% too low.", "The remaining notes are on the crystal's structure and ground state.", "The crystal's relaxation moved far from the starting structure."]}, "run_times": {"this_property": ["r²SCAN single point with band energies, 25 runs (12 atoms, 224 k-points): from 8 s (bands at 110 k-points) to 29 s (bands at 1,434 k-points) on 16 vCPUs, summing to 8.3 min.", "BoltzTraP2, band interpolation and Boltzmann transport, 4 runs (12 atoms, 11 bands): from 20 s (110 irreducible k-points) to 40 s (2,077 irreducible k-points) on 4 vCPUs (AMD EPYC), summing to 1.8 min.", "BoltzTraP2, band interpolation and Boltzmann transport, 2 runs (12 atoms, 11 bands): 2.2 min (5,734 irreducible k-points) and 14 min (15,933 irreducible k-points) on 32 vCPUs.", "Together these used 11 vCPU-hours."]}}